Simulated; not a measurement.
{"formula": "Ga2Si2O7", "space_group": "P2_1/c", "property": "point defect", "of": {"defect": "Si vacancy"}, "method": {"name": "r²SCAN supercell at one k-point, searched from several starting structures in PBEsol, corrected for its size, and set against HSE06's band edges", "program": "VASP 6.6.1, with our DFT code for the band edges and the permittivity, and pydefect 0.10.1 for the correction"}, "notes": ["Charges from +4 to −4 were calculated, in a supercell of 88 atoms whose images lie 9.9 Å apart. There, at one mean-value k-point, away from Γ, VASP relaxed 73 defect structures with PBEsol, and then, with r²SCAN, the best at each charge that the defect held. A relaxation stops, often at its first step in the second functional, once it is predicted to gain under 4 meV more in the first or 8 meV in the second, and that gain is counted. One that runs out of steps may have up to 50 meV left. The size correction (after Kumagai and Oba) uses a static permittivity of 6.6 to 10.4 by axis.", "Only the nearest neighbours are listed, so longer bonds may be left out.", "The remaining notes are on the crystal's structure and ground state.", "The gap in r²SCAN is typically 20 to 30% too narrow, by our tests."], "caution": "Some of these results are doubtful; see the notes after them.", "values": {"stable_charges": null, "transition_levels": null, "formation_energy_with_fermi_level_at_valence_band_top_eV": null, "formation_energy_with_fermi_level_in_mid_gap_eV": null}, "structure": {"cell": {"a": 4.74, "b": 9.414, "c": 5.525, "beta": 102.31}, "sites": [["Ga", "4e", 0.3486, 0.1823, 0.6462], ["Si", "4e", 0.152, 0.6014, 0.3321], ["O", "2a", 0, 0, 0], ["O", "4e", 0.1029, 0.2091, 0.3102], ["O", "4e", 0.2991, 0.5085, 0.1506], ["O", "4e", 0.4044, 0.7018, 0.502]], "relaxed_in": "r²SCAN", "starting_structure": "a calculated one from the Alexandria database"}, "ground_state": {"method": "r²SCAN", "program": "our DFT code", "energy_above_hull_meV_per_atom": 32, "magnetic_order": "none"}, "notes_on_the_results": {"notes": ["The band edges are HSE06's, by our DFT code, 5.8 eV apart. Aligned by the mean electrostatic potential, HSE06's valence-band top lies 0.87 eV below r²SCAN's, and its conduction-band bottom 0.35 eV above r²SCAN's, whose gap is 4.61 eV with the supercell's settings. Unless it is said below, a deep level stays put while those edges move, so its depth changes by that edge's shift.", "The defect's levels aren't settled, since at a charge of +2 and −2 a run didn't finish or didn't settle.", "The study goes on without counting those runs of the defect, so none of the numbers below is settled. As the Fermi level rises through the gap, the defect's charge goes from +3 to +2, then +1, then 0, then −1, then −2, then −3, then −4. (+3/+2) lies 0.97 eV above the valence-band top and 4.86 eV below the conduction-band bottom. (+2/+1) lies 2.13 eV above the valence-band top and 3.70 eV below the conduction-band bottom. (+1/0) lies 2.14 eV above the valence-band top and 3.69 eV below the conduction-band bottom. (0/−1) lies 2.63 eV above the valence-band top and 3.20 eV below the conduction-band bottom. (−1/−2) lies 3.29 eV above the valence-band top and 2.54 eV below the conduction-band bottom. (−2/−3) lies 3.62 eV above the valence-band top and 2.21 eV below the conduction-band bottom. (−3/−4) lies 3.90 eV above the valence-band top and 1.93 eV below the conduction-band bottom.", "At a charge of −4, one Ga atom nearby moves 1.0 Å towards the site, and then has 3 O at 1.76 to 1.97 Å, while one other Ga atom moves 0.6 Å towards the site. At a charge of −3, with one unpaired electron and 76% of the atoms' spin on one O, one Ga atom nearby moves 1.0 Å towards the site, and then has 5 O at 1.85 to 2.15 Å. At a charge of −2, one O atom nearby moves 1.2 Å, and then has 1 O at 1.48 Å. At a charge of −1, with one unpaired electron and 84% of the atoms' spin on two O, one Ga atom nearby moves 1.0 Å towards the site, and then has 5 O at 1.86 to 2.08 Å, and two O have formed a bond of 1.36 Å. At a charge of 0, one O atom nearby moves 2.0 Å, into the empty site, and then has 2 O at 1.49 Å, while one other O atom moves 1.2 Å.", "Formation energy, not settled: 6.76 eV with the Fermi level in mid-gap (1.81 eV at the valence-band top and −2.82 eV at the conduction-band bottom), under the conditions of growth that favour the defect most, with a chemical potential, counted from the element at 0 K, of −6.86 eV for Si, in equilibrium with O₂ gas at 1000 K and 1 bar and solid SiO₂ from the Materials Project. Under the conditions that favour it least, it costs 4.52 eV more. Where the energy is below zero, the defect would form until it had moved the Fermi level. These energies put the crystal 32 meV per atom above its competing phases of other formulas, so it is taken as level with them, which narrows the chemical potentials' range or fixes them.", "At a charge of 0 the defect can capture an electron from the conduction-band bottom, which frees 3.20 eV. Its luminescence isn't settled, since its levels aren't, so these numbers are only for information. The atoms then rearrange, by 12.5 amu^½ Å in mass-weighted distance, and give 3.45 eV to phonons, which is more than that, so it gives off no light. Of that relaxation, 0.33 eV is the correction for the cell's size, mostly for the ions' polarisation beyond it. The motion and its forces are only those within the cell. An atom moves by 1.5 Å or more, so that distance is too long if a like site lies nearer. By the forces that set off that motion, the phonons' mean energy is 20 meV, and so the Huang–Rhys factor is 172. The two states' parabolas cross 0.00 eV up, which is the classical barrier to capture without light. Any error in HSE06's gap passes into these energies.", "At a charge of +2 and −2 at least one starting structure didn't settle, or rearranged the whole cell, and is left out. At a charge of −2 or above, the vacancy's holes can bond the anions around it in many ways. So further starting structures brought those anions together, or moved one towards the empty site. The most promising new structures, if any, were also relaxed in r²SCAN, and count where it finds them clearly lower. A still lower one isn't ruled out.", "The remaining notes are on the crystal's structure and ground state.", "Learned potentials relaxed some other structures of this formula and put them higher, and DFT didn't calculate them, so one may still be lower."], "on_the_method": {"known_error": "This sort of defect wasn't checked systematically, but donors' levels deeper than 0.1 eV were 0.4 eV from measured ones on average, and anion vacancies' 0.6 eV; formation energies were 0.5 eV off for Schottky and Frenkel pairs, nearly all in halides, and a like calculation of neutral oxygen vacancies was 0.8 eV off."}}, "run_times": {"this_property": ["Our DFT code, r²SCAN single point (22 atoms, 40 k-points): 8 s on 4 vCPUs (Intel Xeon 6975P-C).", "Our DFT code, HSE06 single point with band energies (22 atoms, 24 k-points, bands at 3 k-points): 76 s on 16 vCPUs (AMD EPYC).", "Our DFT code, r²SCAN single point with band energies (22 atoms, 90 k-points, bands at 4 k-points): 5 s on 16 vCPUs (AMD EPYC).", "Our DFT code, r²SCAN DFPT Γ-point phonons, permittivity and Born charges with their ground state (22 atoms, 40 k-points, further k-points of its own for the field's response): 28 s on 16 vCPUs (AMD EPYC).", "pydefect, finite-size charge corrections, 68 runs: 2 to 4 s each on 4 vCPUs, summing to 3.0 min.", "Its runs, timed or not, include those on the perfect crystal, and any on an element, but not those behind its hull of competing phases."]}}